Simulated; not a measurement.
{"formula": "PtSnS4", "space_group": "C2/m", "property": "band gap", "method": {"name": "HSE06, without phonons or spin–orbit coupling, but for the values that name the coupling", "program": "dft", "known_error": "In our tests on nine compounds of Pd, Pt or Ir without moments, none an oxide, fluoride or chloride, HSE06 missed the measured gap by 0.3 eV on average, either way."}, "notes": ["HSE06's band edges were sought on its k-mesh, at points where the ground state's bands lie at or near their edges, and where its own levels pointed to a narrower gap. So a place that symmetry doesn't fix is usually taken from those bands, and is only rough.", "The change that spin–orbit coupling makes to the gap is from HSE06 made self-consistent with it.", "Coordinates of k are in the reciprocal axes of the conventional cell."], "values": {"band_gap_eV": 1.95, "gap_type": "indirect", "valence_top_at": "Γ", "conduction_bottom_at": "near k = (0.56, 0.22, 0.22)", "least_direct_gap_eV": 2.38, "least_direct_gap_at": "near k = (0.06, 0.16, 0.14)", "band_gap_with_spin_orbit_eV": 1.99, "least_direct_gap_with_spin_orbit_eV": 2.4}, "structure": {"cell": {"a": 11.412, "b": 3.605, "c": 6.221, "beta": 100.86}, "sites": [["Pt", "2a", 0, 0, 0], ["Sn", "2d", 0, 0.5, 0.5], ["S", "4i", 0.1247, 0, 0.3552], ["S", "4i", 0.3841, 0, 0.1063]], "relaxed_in": "r²SCAN+rVV10", "starting_structure": "a calculated one from the Alexandria database"}, "ground_state": {"method": "r²SCAN+rVV10", "program": "dft", "energy_above_hull_meV_per_atom": 3, "band_gap_eV": 1.39, "band_gap_with_spin_orbit_eV": 1.43, "magnetic_order": "none"}, "run_times": {"this_property": ["HSE06 single point with band energies, 2 runs (6 atoms): 11 s (36 k-points, bands at 2 k-points) and 20 s (128 k-points, bands at 4 k-points) on 16 vCPUs (AMD EPYC).", "HSE06+SOC single point with band energies (6 atoms, 36 k-points, bands at 2 k-points): 50 s on 16 vCPUs (AMD EPYC).", "Together these used 22 vCPU-minutes."]}}